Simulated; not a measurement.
{"material": "amorphous SiO₂/largely crystalline HfO₂ with an oxide layer of 50% Mg and 50% Tm, at 3.6×10¹⁴ cations/cm²", "family": "thinner and thicker dipole layers between amorphous silica and largely crystalline hafnia", "design": {"dopant": "Mg", "codopant": "Tm", "share": 50, "cations": 4}, "added_cations_1e14_per_cm2": {"Mg": 1.81, "Tm": 1.81}, "method": "Learned potentials made this structure. NEP89 quenched the two films, and PET-MAD relaxed them, and then, with every mass set to 25 u, melted the middle of the stack at 5000 K, held it at 3200 K for 4.5 ps, cooled it to 1400 K in 9 ps and then to 100 K, and relaxed it. r²SCAN in our DFT code at 500 eV (PAW, Γ point, dipole correction) then relaxed it for up to 12 steps, towards 0.12 eV/Å. Atoms tagged 0 stayed where the potentials put them, and those tagged 2 moved as one body. The undoped stacks' and crystalline oxides' values were calculated beforehand in our DFT code, with the same PAW files. A threshold shift is the vacuum step of a blank, which is the same stack with a layer of HfO₂, less this stack's. The learned potential is poor for open 4f shells, so it melted Lu in place of Tm, and only the DFT relaxation tells the two apart. There Tm is trivalent, with its 4f electrons held in the core, so their levels are left out of the gap. The blank's layer has as many cations as this one. What HSE06 adds to the blank is taken from a blank with eight. No cell was tested for whether bonds still join the silica to the hafnia.", "check_against_measurements": "At this dose the method failed its check. With La, Al and Y, mean shifts from the blank were 0.165 V off, where predicting no shift gives 0.166, though the three came out in the measured order. From the stack with no layer, which wasn't the check's zero, they were 0.05 V off. The measured values were interpolated or scaled from other doses, and the other elements and quantities are unchecked at this one. Measured with Mg alone, in other stacks: −0.2 V (Ritzenthaler et al., ICICDT 2015) and −0.5 V (Sato et al., VLSI Symposium 2008), both at unknown doses. No measured shift was compared for Tm.", "limits": "There is no silicon channel, gate metal or fixed charge, and the layer was put at the interface by hand. The potentials have no explicit long-range electrostatics. PET-MAD's energies favour large dipoles more than r²SCAN's do, so it probably exaggerates differences between layers. The slab's free faces can set its gap. The melt's height is fixed by an assumed volume for each oxide, which the added thickness mostly repeats.", "note": "This is one small glass. Its step scatters from glass to glass by 0.6 to 1.2 V, depending on the layer, so only the mean of many is a prediction. A state's shares are as our DFT code divides it among the atoms, and another division would give other shares.", "caution": "Some of these results are doubtful; see the notes after them.", "zero_of_the_shifts": "The blank only adds HfO₂ to HfO₂, which should shift nothing, yet its vacuum step lies 0.21 ± 0.05 V from that of the stack with no layer, for an unknown cause. So the zero of these shifts is unsure by about that much, and those from the blank were mostly more negative than the measured ones.", "threshold_shift_of_all_cells_V": {"mean": -0.26, "standard_error": 0.084, "cells": 127, "mean_from_the_stack_with_no_layer": -0.047}, "r2SCAN": {"vacuum_step_hafnia_less_silica_eV": -0.457, "slab_gap_eV": 4.128, "highest_filled_state_shares": {"O": 0.95, "Si": 0.0, "Hf": 0.05, "Mg": 0.0, "Tm": 0.0}, "lowest_empty_state_shares": {"O": 0.46, "Si": 0.05, "Hf": 0.48, "Mg": 0.01, "Tm": 0.01}, "threshold_shift_V": -1.428, "largest_force_left_eV_per_angstrom": 0.109, "dopants": {"Mg": {"effective_coordination_number": 4.45, "oxygen_bond_angstrom": 2.021, "share_of_its_oxygens_on_Si": 0.33, "share_of_its_oxygens_on_Hf": 0.78}, "Tm": {"effective_coordination_number": 5.68, "oxygen_bond_angstrom": 2.237, "share_of_its_oxygens_on_Si": 0.73, "share_of_its_oxygens_on_Hf": 0.64}}, "Si_O_Si_bridges": 40, "oxygens_on_one_Si": 17, "O_O_bonds": 0}, "structure_from_the_learned_potentials": {"cell_angstrom": [10.5, 10.5, 28.0], "elements": "O O Si O Si Si Si O O O O Si O O O O O O O Si O Si O Si O Si Si O O Si O Si O O O O O Si O O Si O Si Si O O Si O O O O Si Si O O O Si O Si O O O O O O O O Si O Si Si O Hf O O Hf O Hf O O Hf O Hf O O O O O Hf Hf O O Hf O O O O Hf O O Hf O O O O O O O Hf Hf O O O O Hf O Hf O Hf Hf O O Hf Hf Hf O O Hf O O Hf O Hf O O O O Hf O Hf O O O O Mg O O Mg O O O Tm Tm", "tags": "011100011011011010010101011011011011110001000101111110110001100010011101221111111222212112211211212112111122122121222221122211212222211122112121111111111", "positions_angstrom": [[1.367, 3.552, 9.157], [10.45, 3.645, 11.281], [7.072, 4.613, 9.613], [3.526, 8.856, 10.826], [2.68, 0.043, 7.362], [1.785, 3.06, 7.66], [7.221, 2.867, 6.046], [6.822, 6.236, 13.181], [9.046, 9.283, 11.115], [1.906, 1.447, 7.594], [6.624, 8.077, 11.2], [4.406, 8.96, 14.536], [5.672, 4.278, 8.749], [9.629, 1.437, 17.928], [4.406, 6.52, 12.025], [3.459, 10.0, 8.708], [2.219, 5.301, 10.908], [0.466, 3.497, 6.735], [2.461, 7.602, 8.687], [2.523, 2.106, 12.951], [6.526, 1.433, 5.644], [2.771, 9.692, 12.031], [8.234, 2.994, 7.398], [7.446, 9.456, 10.763], [9.153, 5.465, 6.668], [6.055, 6.631, 11.818], [7.491, 1.015, 12.985], [6.089, 9.77, 6.878], [6.957, 0.274, 11.599], [3.271, 4.404, 14.793], [8.081, 5.749, 8.986], [10.405, 10.088, 10.688], [2.499, 2.911, 11.549], [5.876, 3.805, 6.258], [4.438, 10.449, 15.177], [1.134, 9.97, 11.78], [6.42, 5.392, 10.858], [1.502, 3.866, 10.721], [10.291, 7.312, 7.981], [7.688, 7.738, 7.456], [4.943, 3.433, 7.569], [8.236, 10.364, 13.85], [8.811, 6.591, 7.789], [9.366, 3.856, 6.515], [3.839, 0.305, 6.214], [3.207, 0.713, 12.487], [5.399, 0.698, 6.611], [3.442, 2.836, 14.183], [7.854, 4.454, 14.801], [9.608, 5.575, 13.561], [0.737, 9.14, 14.483], [9.23, 2.569, 10.966], [8.105, 6.08, 14.178], [5.242, 8.067, 8.668], [8.02, 3.339, 10.158], [1.014, 2.073, 13.538], [3.756, 8.474, 9.24], [8.5, 3.417, 5.126], [6.584, 8.789, 8.046], [10.098, 4.293, 16.278], [2.578, 5.186, 13.548], [1.533, 9.385, 7.065], [3.312, 3.668, 7.359], [7.314, 9.8, 9.095], [6.444, 1.874, 13.813], [0.505, 9.265, 9.458], [5.182, 1.82, 7.801], [8.623, 1.451, 16.664], [8.662, 2.172, 12.474], [2.817, 6.118, 12.193], [1.046, 8.33, 8.244], [9.922, 1.163, 10.41], [8.427, 9.673, 21.34], [4.929, 0.608, 22.867], [1.032, 6.688, 15.507], [0.317, 7.362, 13.801], [1.306, 9.504, 19.303], [7.587, 8.949, 15.16], [8.52, 9.294, 19.169], [4.888, 9.464, 19.204], [0.826, 0.462, 17.908], [10.175, 5.541, 21.058], [1.423, 4.422, 21.344], [3.177, 0.285, 21.055], [3.176, 5.532, 21.049], [10.476, 9.284, 17.122], [10.177, 0.29, 21.047], [6.302, 4.849, 17.171], [0.992, 5.478, 17.162], [6.677, 7.008, 22.44], [1.425, 0.607, 22.868], [2.522, 1.528, 18.419], [3.193, 3.361, 18.59], [1.423, 3.049, 22.818], [7.621, 2.753, 16.822], [4.744, 5.019, 15.071], [4.922, 3.05, 22.822], [8.349, 4.983, 17.058], [3.175, 3.006, 20.862], [7.79, 0.028, 16.59], [6.548, 3.157, 18.69], [8.424, 5.86, 22.874], [5.95, 8.65, 14.147], [2.489, 4.367, 16.235], [1.687, 7.258, 12.358], [1.533, 1.008, 16.055], [10.176, 8.264, 20.861], [6.676, 8.262, 20.857], [5.395, 6.637, 16.476], [10.177, 7.011, 22.446], [4.926, 5.859, 22.863], [4.332, 6.781, 18.085], [10.177, 3.014, 20.86], [8.206, 4.26, 18.993], [3.177, 7.005, 22.437], [3.176, 8.258, 20.853], [10.178, 1.757, 22.442], [6.678, 0.289, 21.05], [6.677, 1.755, 22.445], [3.444, 0.938, 16.514], [6.404, 1.21, 18.568], [8.428, 0.607, 22.868], [1.426, 9.672, 21.339], [3.177, 1.755, 22.446], [10.202, 8.134, 18.733], [1.565, 7.251, 18.106], [8.426, 8.302, 22.813], [3.273, 8.298, 18.762], [4.926, 8.3, 22.811], [8.428, 3.049, 22.815], [4.926, 4.417, 21.343], [6.677, 5.537, 21.052], [8.427, 4.424, 21.345], [4.524, 2.611, 16.992], [4.884, 4.112, 19.277], [7.58, 6.656, 15.74], [1.429, 8.301, 22.812], [4.928, 9.671, 21.339], [1.603, 4.471, 18.895], [6.734, 9.801, 18.414], [1.428, 5.86, 22.869], [9.414, 1.694, 15.285], [6.671, 3.01, 20.864], [9.615, 6.392, 17.865], [0.293, 0.494, 14.527], [6.351, 8.463, 16.917], [3.905, 7.773, 15.536], [1.679, 8.472, 16.119], [3.361, 8.908, 13.319], [8.779, 7.736, 14.023], [2.868, 9.624, 17.272], [6.063, 3.283, 15.306], [9.839, 3.488, 14.181]]}, "structure_after_r2SCAN": {"cell_angstrom": [10.5, 10.5, 28.0], "elements": "O O Si O Si Si Si O O O O Si O O O O O O O Si O Si O Si O Si Si O O Si O Si O O O O O Si O O Si O Si Si O O Si O O O O Si Si O O O Si O Si O O O O O O O O Si O Si Si O Hf O O Hf O Hf O O Hf O Hf O O O O O Hf Hf O O Hf O O O O Hf O O Hf O O O O O O O Hf Hf O O O O Hf O Hf O Hf Hf O O Hf Hf Hf O O Hf O O Hf O Hf O O O O Hf O Hf O O O O Mg O O Mg O O O Tm Tm", "tags": "011100011011011010010101011011011011110001000101111110110001100010011101221111111222212112211211212112111122122121222221122211212222211122112121111111111", "positions_angstrom": [[1.367, 3.552, 9.157], [10.438, 3.628, 11.268], [7.069, 4.615, 9.616], [3.525, 8.856, 10.816], [2.68, 0.043, 7.362], [1.785, 3.06, 7.66], [7.221, 2.867, 6.046], [6.767, 6.195, 13.153], [9.036, 9.278, 11.091], [1.906, 1.447, 7.594], [6.616, 8.064, 11.172], [4.384, 8.909, 14.501], [5.672, 4.278, 8.749], [9.583, 1.356, 17.843], [4.374, 6.528, 11.971], [3.459, 10.0, 8.708], [2.186, 5.305, 10.865], [0.466, 3.497, 6.735], [2.461, 7.602, 8.687], [2.518, 2.079, 12.902], [6.526, 1.433, 5.644], [2.748, 9.679, 12.015], [8.234, 2.994, 7.398], [7.434, 9.444, 10.752], [9.153, 5.465, 6.668], [6.024, 6.629, 11.798], [7.466, 0.98, 12.939], [6.089, 9.77, 6.878], [6.927, 0.267, 11.546], [3.228, 4.385, 14.717], [8.081, 5.749, 8.986], [10.39, 10.093, 10.675], [2.501, 2.905, 11.512], [5.876, 3.805, 6.258], [4.435, 10.392, 15.154], [1.119, 9.984, 11.758], [6.401, 5.394, 10.838], [1.489, 3.862, 10.718], [10.291, 7.312, 7.981], [7.688, 7.738, 7.456], [4.943, 3.433, 7.569], [8.192, 10.308, 13.781], [8.811, 6.591, 7.789], [9.366, 3.856, 6.515], [3.839, 0.305, 6.214], [3.216, 0.698, 12.431], [5.399, 0.698, 6.611], [3.432, 2.827, 14.112], [7.808, 4.396, 14.724], [9.564, 5.522, 13.488], [0.678, 9.082, 14.408], [9.218, 2.554, 10.946], [8.071, 6.018, 14.122], [5.242, 8.067, 8.668], [8.017, 3.342, 10.144], [1.008, 2.032, 13.475], [3.756, 8.474, 9.24], [8.5, 3.417, 5.126], [6.584, 8.789, 8.046], [10.055, 4.217, 16.209], [2.536, 5.177, 13.477], [1.533, 9.385, 7.065], [3.312, 3.668, 7.359], [7.314, 9.8, 9.095], [6.411, 1.832, 13.75], [0.505, 9.265, 9.458], [5.182, 1.82, 7.801], [8.576, 1.382, 16.582], [8.646, 2.131, 12.437], [2.786, 6.131, 12.143], [1.046, 8.33, 8.244], [9.907, 1.16, 10.366], [8.378, 9.569, 21.248], [4.88, 0.504, 22.775], [0.964, 6.616, 15.427], [0.261, 7.312, 13.734], [1.252, 9.421, 19.211], [7.555, 8.886, 15.089], [8.473, 9.204, 19.078], [4.843, 9.367, 19.115], [0.778, 0.379, 17.815], [10.125, 5.436, 20.966], [1.373, 4.317, 21.252], [3.128, 0.181, 20.963], [3.126, 5.428, 20.957], [10.428, 9.207, 17.027], [10.128, 0.186, 20.955], [6.272, 4.785, 17.094], [0.943, 5.409, 17.09], [6.627, 6.904, 22.348], [1.375, 0.503, 22.776], [2.457, 1.456, 18.341], [3.145, 3.279, 18.544], [1.373, 2.945, 22.726], [7.565, 2.671, 16.738], [4.695, 4.993, 15.003], [4.872, 2.946, 22.73], [8.317, 4.909, 17.001], [3.125, 2.902, 20.77], [7.744, -0.038, 16.512], [6.489, 3.067, 18.605], [8.374, 5.756, 22.782], [5.914, 8.59, 14.072], [2.42, 4.325, 16.128], [1.659, 7.268, 12.293], [1.503, 0.929, 15.965], [10.126, 8.159, 20.769], [6.626, 8.158, 20.765], [5.364, 6.57, 16.415], [10.127, 6.906, 22.354], [4.877, 5.755, 22.771], [4.274, 6.703, 17.993], [10.128, 2.91, 20.768], [8.154, 4.163, 18.912], [3.128, 6.901, 22.345], [3.127, 8.154, 20.761], [10.128, 1.653, 22.35], [6.628, 0.185, 20.958], [6.628, 1.651, 22.353], [3.405, 0.871, 16.472], [6.317, 1.122, 18.466], [8.378, 0.503, 22.776], [1.377, 9.568, 21.247], [3.127, 1.651, 22.354], [10.15, 8.059, 18.645], [1.518, 7.173, 18.016], [8.376, 8.198, 22.722], [3.217, 8.221, 18.678], [4.876, 8.196, 22.719], [8.379, 2.945, 22.724], [4.876, 4.313, 21.251], [6.628, 5.432, 20.96], [8.377, 4.32, 21.254], [4.468, 2.563, 16.928], [4.839, 4.038, 19.194], [7.593, 6.61, 15.688], [1.379, 8.196, 22.72], [4.878, 9.567, 21.247], [1.565, 4.405, 18.81], [6.685, 9.722, 18.336], [1.379, 5.755, 22.777], [9.376, 1.633, 15.211], [6.622, 2.906, 20.773], [9.572, 6.313, 17.8], [0.264, 0.443, 14.449], [6.311, 8.396, 16.83], [3.871, 7.707, 15.469], [1.63, 8.393, 16.042], [3.312, 8.899, 13.304], [8.728, 7.686, 13.928], [2.804, 9.552, 17.195], [5.995, 3.234, 15.239], [9.809, 3.437, 14.128]]}, "notes_on_the_results": {"known_limit": "Where our DFT code holds a lanthanide's 4f shell in the core, it uses pslibrary's PAW files with an added f projector. That projector was set by agreement with VASP, so a repeat in VASP isn't wholly independent. "}, "run_times": ["melt and quench of 2 cells with the learned potential PET-MAD, 64 runs (153 atoms): 1,889 to 3,567 s each on 4 vCPUs (AMD EPYC, Intel Xeon).", "r²SCAN relaxation in our DFT code, 128 runs (153 atoms): 100 to 646 s each on 16 vCPUs (AMD EPYC, Intel Xeon).", "HSE06 single point in our DFT code, 4 runs (153 atoms): 414 to 759 s each on 16 vCPUs (AMD EPYC)."]}